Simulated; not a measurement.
{"formula": "In2Cr3O8", "space_group": "C2/m", "property": "lattice thermal conductivity", "of": {"temperature_K": 300}, "method": {"name": "harmonic phonons by finite displacements in r²SCAN+U", "program": "Our DFT code for the forces and phonopy 4.13 for the interpolation, with our own scripts for the force constants and sums", "known_error": "In our tests of r²SCAN, 11 of 136 crystals with a measured structure had an imaginary mode, and in 7 crystals whose lowest mode was at 20i to 73i cm⁻¹, VASP's lay within 9 cm⁻¹ of it."}, "notes": ["The electrons are smeared by 0.15 eV, which weakens any anomaly that comes from the Fermi surface.", "r²SCAN can invent an imaginary mode in a magnetic metal: in our test it gave a stable ferromagnet (hcp Co) a large one, in two programs.", "The k-points can move a metal's low modes far: in our tests a denser mesh raised one by half in one metal, and made a large imaginary one real in another.", "Wavevectors q are in the reciprocal axes of the conventional cell.", "The remaining notes are on the crystal's structure and ground state.", "r²SCAN+U can choose the wrong magnetic order, or give one to a crystal that really has none."], "caution": "Some of these results are doubtful; see the notes after them.", "values": {"conductivity_W_per_m_K": null}, "structure": {"cell": {"a": 10.595, "b": 5.896, "c": 4.946, "beta": 110.06}, "sites": [["In", "4i", 0.2767, 0, 0.8383], ["Cr", "2a", 0, 0, 0], ["Cr", "4h", 0, 0.2578, 0.5], ["O", "4i", 0.1049, 0, 0.4177], ["O", "4i", 0.3988, 0, 0.5769], ["O", "8j", 0.1164, 0.2244, 0.9008]], "relaxed_in": "r²SCAN+U (U = 1 eV on Cr)", "starting_structure": "a calculated one from the Alexandria database"}, "ground_state": {"method": "r²SCAN+U", "program": "our DFT code", "energy_above_hull_meV_per_atom": 25, "magnetic_order": "antiferromagnetic", "kind_of_order_is_decided_in_this_method": false}, "notes_on_the_results": {"notes": ["No conductivity was calculated, since the Boltzmann equation needs every phonon to be real.", "The imaginary modes weren't calculated again with more k-points, although too few can make one where the bands are steep.", "There are imaginary modes at 2 of the 6 wavevectors that were calculated. The lowest calculated mode is 265i cm⁻¹ at the zone-boundary point q = (1, 0, 0). It has 87% of its kinetic energy on O, and moves the atoms mostly along a. O moves furthest. So the crystal, as calculated, would distort at 0 K.", "The remaining notes are on the crystal's structure and ground state.", "The magnetic order is undecided, since the lowest states are too close to rank with confidence.", "The crystal comes out as a metal with its U, which suits insulators: a U favours moments, and an order of charges or orbitals that would open a gap can be missed."]}, "run_times": {"this_property": ["Our DFT code, r²SCAN+U single point, 106 runs (spin-polarised): from 27 s (26 atoms, 192 k-points) to 3.9 min (52 atoms, 96 k-points) on 16 vCPUs, summing to 3.0 h.", "phonopy, phonon spectrum and thermal properties from given force constants (13 atoms): 3 s on 4 vCPUs (Intel Xeon).", "phonopy, phonon density of states from given force constants (13 atoms): 2 s on 4 vCPUs (Intel Xeon).", "Together these used 48 vCPU-hours."]}}